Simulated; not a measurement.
{"property": "binding of a point defect to a dislocation", "host": "BAs", "host_structure": "zinc-blende", "dislocation": "30° Shockley partial", "burgers_vector": "1/6⟨112⟩, 1.95 Å long", "line": "⟨110⟩", "glide_plane": "{111}", "core": "B core", "form": "glide set, with its core atoms paired along the line", "defect": "interstitial Ni", "series": ["Interstitials at the 30° Shockley partial (B core) in BAs, by defect", "Interstitial Ni at the dislocations of BAs, by dislocation"], "definition": "The defect's energy in the perfect crystal less that at its best place found at the core, each over the same cell without it, so that a positive value means attraction. The defect is defined by the atoms added and removed, and may take any shape. The main value has the Fermi level at the middle of each method's own gap, and on each side the charge that HSE06 makes stable there, among those found. The cores' own bands keep their filling.", "cell": "A periodic cell of 576 atoms, 13.5 Å long along the line, has two straight dislocations of opposite sign, joined by a ribbon of intrinsic stacking fault. Each lies 16 Å from the nearest other, and the cell was strained to cancel its mean stress, except along the line. The two cores are chemically unlike, and can carry opposite charges, which shifts each one's electrostatic potential. One dislocation takes the defect.", "method": "Plane-wave PAW DFT in our DFT code, at 0 K, with no vibrations or spin–orbit coupling. Every run has a cutoff of 330 eV (the middle of its fade, and below the program's default for many elements), with our DFT code's larger frozen core for As, and Gaussian smearing of 0.01 eV. r²SCAN relaxed the structures, at its own lattice. The values in HSE06 and a dielectric-dependent r²SCAN hybrid (10.7% exact exchange, which is 1/ε∞ in r²SCAN) are single points on those. Each supercell's energy follows our DFT code's search for lower electronic states, magnetic ones included. The reference is a perfect supercell of 576 atoms with the same length along the line. Forces are under 0.02 eV/Å, at the k-point (¼, ¼, ¼). Charged cells have Kumagai and Oba's correction, with r²SCAN's static permittivity (a mean of 9.4), and the two cells are aligned by the potential at the atoms farthest from the cores. A charge counts only where our own test finds its carriers bound to the defect, and not spread through the cell or along a core. A carrier that only a hybrid's own relaxation would trap is missed.", "search": "At the core the learned potential PET-OMat made 96 relaxations, from unlike hollows and other places and from random leaps. At each charge of the main search another learned potential relaxed 76 starts. In 96 more in all, the interstitial had changed places with a near atom. DFT relaxed 11 structures: the lowest of those, and at other charges its own lowest and some with a bond opened. The perfect crystal was searched likewise, with 4 in DFT.", "known_errors": "This kind of calculation missed its small check against measurements. In Si, r²SCAN binds neutral O 44% and neutral B 90% more strongly than measured, and neutral Au 53% more weakly, though measurements average over sites. A weaker check of sites, mostly against images of nitride alloys, passed with 9 of 10: in eight cases in GaN, AlN and diamond (four from one experiment) r²SCAN puts the solute on the observed side of the core, as its size alone would, and in GaN it picks the dislocation that gathers more Al, but not the one that gathers more Mg. Binding energies in other hosts, and the charge levels, are unchecked. In 15 repeats, a cell with 1.8 times the atoms changed r²SCAN's binding by 0.025 eV (3%) on average, and by up to 0.08 eV (20%) for a charged dopant in GaAs. In 5, a longer line changed it by 0.016 eV (1%) on average. In 29 random cases, two searches from different seeds, one twice as wide and neither with exchanges of atoms, gave main values within 0.05 eV in 25. For a vacancy and an interstitial in SiC they differed by 0.6 and 0.7 eV (19 and 66%). In 6 cases the energy at some charge differed by over 0.1 eV, so the other charges and the levels are less sure. On 67 bindings in 14 semiconductors, r²SCAN in VASP differed by 0.024 eV (2%) on average, and at most by 0.18 eV (43%), for Cu in InP. That leaves out five in which VASP ended in another spin state, and those in which it gave no value. In 58 tests of r²SCAN, PBEsol and RPBE on small cells, these settings gave forces within 0.5% of those at 600 eV with the default cores.", "doubts": ["Some of these results are doubtful; see the notes after them."], "charge": {"at_the_core": 0, "in_the_perfect_crystal": 0}, "binding_energy_eV": {"r²SCAN": 1.12, "HSE06": 1.04, "dielectric-dependent r²SCAN hybrid": 1.14}, "agreement": "All find attraction. They span 0.10 eV, or 9% of their mean size.", "by_charge": {"+2": {"r²SCAN at the core": "leaves holes in a band", "r²SCAN in the perfect crystal": "not calculated"}, "+1": {"r²SCAN at the core": "3 B + 3 As at 2.04–2.30 Å, 1.0 μB, but not stable while the clean core is neutral, so the core itself may hold these carriers", "r²SCAN in the perfect crystal": "4 B + 6 As at 2.11–2.48 Å, 1.0 μB, and metastable, as freeing carriers to a band gains 0.11 eV"}, "0": {"r²SCAN at the core": "3 B + 3 As at 2.03–2.31 Å, 0.0 μB", "r²SCAN in the perfect crystal": "4 B + 6 As at 2.11–2.46 Å, 0.0 μB", "binding_eV": {"r²SCAN": 1.12, "HSE06": 1.04}}, "−2": {"r²SCAN at the core": "changes the other dislocation's bonds, probably by passing carriers to it", "r²SCAN in the perfect crystal": "leaves electrons in a band"}}, "charge_levels": {"about": "Transitions between the charges that count, in eV above the perfect crystal's valence edge, so with no shallow, hydrogen-like ones. HSE06 has only the charges that r²SCAN makes stable, or nearly so, in or near its gap, at the core or in the crystal. The core's are given only within the window in which the clean core stays neutral, as judged by the clean array's bands and by opening a bond to trap two carriers.", "r²SCAN": {"crystal's_gap": 1.4, "in_the_perfect_crystal": "none found", "window": [0.11, 0.7], "at_the_core": "none found", "binding_eV_with_the_Fermi_level_at_the_window's_ends": [1.12, 1.12]}, "HSE06": {"crystal's_gap": 1.84, "in_the_perfect_crystal": {"+1/0": 0.25}, "window": [0.12, 1.16], "at_the_core": "none found", "binding_eV_with_the_Fermi_level_at_the_window's_ends": [0.91, 1.04]}}, "by_place": {"about": "r²SCAN's binding at each unlike place that it relaxed, with the charge 0 there and in the perfect crystal.", "columns": ["x from the core's middle (Å)", "y", "the clean site's volume (% over the crystal's)", "nearest atoms", "binding (eV)"], "rows": [[0.2, -1.5, 3.8, "3 B + 3 As at 2.03–2.31 Å", 1.12], [0.2, -1.5, 3.4, "3 B + 3 As at 1.99–2.26 Å", 0.96], [0.6, 0.3, 3.8, "2 B + 3 As at 1.93–2.41 Å", 0.89], [-0.4, 0.4, 3.4, "2 B + 3 As at 1.92–2.38 Å", 0.68]]}, "structures_in_r²SCAN": {"about": "Of the main states. Atoms are given in Å from the guest, with z along the line, and at the core y normal to {111}. The crystal's nearest neighbours are 2.07 Å apart. An interstitial's clean site is the six nearest atoms of the clean cell. A Löwdin charge depends on its basis, and suits only a comparison of the two places.", "clean_core": {"period_ang": 6.77, "in_6.77_ang_of_line": {"rings_of_3_4_5_or_7_atoms": {"5": 3}, "atoms_without_their_four_usual_neighbours": {"B bonded to 3 As and 1 B": 2}}, "shortest_and_longest_bonds_ang": {"B–As": [2.0, 2.19], "B–B": [1.82, 1.82]}, "least_and_greatest_bond_angle_deg": [87, 130]}, "at_the_core": {"ang_from_the_core's_middle": 1.5, "side": "away from the extra half-plane (stretched)", "clean_site's_Voronoi_volume_percent_over_the_crystal's": 3.8, "electron's_potential_energy_at_the_clean_site_over_the_far_atoms'_eV": 0.3, "nearest_atoms": "3 B + 3 As at 2.03–2.31 Å", "host_atoms_that_moved_over_0.3_bonds": 0, "Lowdin_charge_e": 0.63, "moment_added_to_the_cell_muB": 0.0, "atoms": ["Ni 0.00 0.00 0.00", "B 1.69 -0.92 -0.65", "B -1.73 -1.04 0.49", "B -0.18 1.92 0.79", "As 1.88 1.11 -0.38", "As -0.77 -1.73 -1.21", "As -2.00 1.13 0.24", "As -0.55 -1.67 2.29", "B 1.49 -1.01 2.65", "B -0.07 1.94 2.56", "As 2.52 -1.74 1.01", "B -1.72 -0.99 -2.94", "As 1.72 1.07 2.92", "B 2.81 1.78 1.33", "B -2.81 1.78 -1.55"]}, "in_the_perfect_crystal": {"nearest_atoms": "4 B + 6 As at 2.11–2.46 Å", "host_atoms_that_moved_over_0.3_bonds": 0, "Lowdin_charge_e": 0.64, "moment_added_to_the_cell_muB": 0.0, "relaxation_volume_from_the_cell's_pressure_ang3": 8.0, "atoms": ["Ni 0.00 0.00 0.00", "B 1.00 -0.71 -1.72", "B -2.00 -0.71 0.01", "B 0.00 2.12 0.01", "B 1.00 -0.71 1.73", "As -1.00 -1.42 -1.73", "As 1.01 1.42 -1.73", "As -2.01 1.42 0.01", "As 2.01 -1.42 0.01", "As -1.00 -1.42 1.74", "As 1.01 1.42 1.74"]}}, "notes_on_the_results": {"doubts": ["In r²SCAN the clean cell would itself take up charge at that Fermi level, so the neutral line isn't the true reference there."]}, "run_times": ["r²SCAN relaxation of the host alone in the dipole's cell, with a search for lower electronic states, in our DFT code (576 atoms): 33 s on one H100.", "a search of a defect's sites and shapes, with the learned potential PET-OMat, 2 runs (576 atoms): 261 to 640 s each on 16 vCPUs (AMD EPYC 9755).", "r²SCAN relaxation of the defect in the dipole's cell, with a search for lower electronic states, in our DFT code, 11 runs (577 atoms): 28 to 41 s each on one H100.", "relaxations with a learned potential, and not DFT, 12 runs (577 atoms): 5 to 24 s each on one shared H100.", "HSE06 single point of the defect in the dipole's cell, with a search for lower electronic states, in our DFT code, 2 runs (577 atoms): 53 to 64 s each on one H100.", "HSE06 single point of the host alone in the dipole's cell, with a search for lower electronic states, in our DFT code (576 atoms): 39 s on one H100.", "r²SCAN relaxation of carriers that the clean core traps, in the dipole's cell, with a search for lower electronic states, in our DFT code, 2 runs (576 atoms): 32 to 42 s each on one H100.", "dielectric-dependent r²SCAN hybrid single point of the defect in the dipole's cell, with a search for lower electronic states, in our DFT code (577 atoms): 57 s on one H100.", "dielectric-dependent r²SCAN hybrid single point of the host alone in the dipole's cell, with a search for lower electronic states, in our DFT code (576 atoms): 48 s on one H100.", "r²SCAN relaxation of the host alone in the perfect supercell, with a search for lower electronic states, in our DFT code (576 atoms): 20 s on one H100.", "r²SCAN relaxation of the defect in the perfect supercell, with a search for lower electronic states, in our DFT code, 4 runs (577 atoms): 30 to 45 s each on one H100.", "HSE06 single point of the defect in the perfect supercell, with a search for lower electronic states, in our DFT code, 2 runs (577 atoms): 46 to 217 s each on one H100.", "HSE06 single point of the host alone in the perfect supercell, with a search for lower electronic states, in our DFT code (576 atoms): 38 s on one H100.", "dielectric-dependent r²SCAN hybrid single point of the defect in the perfect supercell, with a search for lower electronic states, in our DFT code (577 atoms): 61 s on one H100.", "dielectric-dependent r²SCAN hybrid single point of the host alone in the perfect supercell, with a search for lower electronic states, in our DFT code (576 atoms): 47 s on one H100."]}